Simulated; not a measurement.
{"formula": "CaTe", "space_group": "Pm-3m", "property": "dielectric response", "method": {"name": "r²SCAN perturbation theory for the field, and r²SCAN+rVV10 finite displacements for the vibrations, at 0 K", "program": "dft", "known_error": "In our tests against measurements, in r²SCAN, electronic permittivities were typically 5% off (81 crystals)."}, "notes": ["The remaining notes are on the crystal's structure and ground state.", "A real form can lie above another if it is made at high pressure or temperature. DFT can also misrank two forms, as r²SCAN puts rutile above anatase, and hcp Co above bcc.", "The ground state's two gaps alone don't show whether spin–orbit coupling has inverted the bands."], "caution": "Some of these results are doubtful; see the notes after them.", "values": {"static_permittivity": null, "electronic_permittivity": null, "ionic_permittivity": null, "refractive_index": null, "principal_refractive_indices": null, "birefringence": null, "reflectance_below_the_gap": null, "electronic_polarisability_Å3_per_formula_unit": null, "static_permittivity_tensor": null, "electronic_permittivity_tensor": null, "born_charges_e": null, "infrared_active_frequencies_cm-1": null, "permittivity_that_each_adds": null, "other_optical_frequencies_cm-1": null, "highest_polar_longitudinal_frequency_cm-1": null}, "structure": {"cell": {"a": 3.897}, "sites": [["Ca", "1a", 0, 0, 0], ["Te", "1b", 0.5, 0.5, 0.5]], "relaxed_in": "r²SCAN+rVV10", "starting_structure": "a calculated one from the Materials Project"}, "ground_state": {"method": "r²SCAN+rVV10", "program": "dft", "energy_above_hull_meV_per_atom": 348, "magnetic_order": "none"}, "notes_on_the_results": {"notes": ["The numbers that follow are only as calculated, and are too unsure to count as results. In r²SCAN+rVV10 the least direct gap is only 0.18 eV, under our limit of 0.3 eV, below which the response to a field may not be converged.", "Electronic permittivity ε∞, with the ions held: 7.94. Well below the gap and above the vibrations, the mean gives a refractive index of 2.818. The least direct gap is only 0.18 eV in r²SCAN+rVV10, whose gaps are usually too narrow, so the electronic permittivity and the figures that grow with it may be too large. In our tests r²SCAN's ε∞ was 7% above measurement in GaAs, but 29% in Cu₂O, whose band edge has d states.", "Born charges in e, as means over directions: Ca +2.88, Te −2.88.", "Static permittivity, with the ions free and the cell held: 37.2. The ions' part of the static permittivity comes from the vibration at 88 cm⁻¹, whose kinetic energy is 76% Ca and 24% Te.", "Optical vibrations at Γ, without the longitudinal shift, in cm⁻¹: 88* (×3). Those marked * are infrared-active. With the field that a long polar wave brings, the highest frequency in any direction is 190 cm⁻¹.", "Spin–orbit coupling may invert the bands, and these values, which leave it out, could then be far off.", "The remaining notes are on the crystal's structure and ground state.", "The crystal lies 348 meV per atom above another structure of this formula, a measured one (COD 9008608) in space group Fm-3m.", "In r²SCAN+rVV10, a gap as narrow as this crystal's is often half the real one, or less."]}, "run_times": {"this_property": ["r²SCAN+rVV10 finite-difference Γ-point phonons with their ground state (2 atoms, 686 k-points): 16 s on 4 vCPUs (Intel Xeon Platinum 8259CL).", "r²SCAN DFPT permittivity and Born charges with their ground state (2 atoms, 686 k-points, further k-points of its own for the field's response): 32 s on 4 vCPUs (Intel Xeon Platinum 8488C).", "Together these used 3.2 vCPU-minutes."]}}